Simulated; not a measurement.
{"formula": "Y2Ru2Sn2C", "space_group": "C2/m", "property": "orbital make-up of the electronic states", "method": {"name": "r²SCAN, with Löwdin's projections of the states", "program": "our DFT code", "known_error": "In our tests on 61 crystals, our DFT code and VASP agreed within 0.05 eV on a centre and 1 point on a share nine times in ten, but another choice of orbitals often changes a share by 10 to 60% of itself, and typically moves a centre by 0.1 eV, or by 0.3 for an early metal's d and 0.7 for a metal's p."}, "notes": ["Our DFT code projects the states on free atoms' orbitals, made orthogonal by Löwdin's method, and our own script averages over energy, so counts and shares are approximate.", "A shell's centre is the mean energy of the middle 80% of its filled states, over all its element's atoms, and its marks are the means around their 10% and 90% points. Its count includes its share of the bonds, so a formally empty shell has one too.", "Energies are from the Fermi level, and states are counted down to −12 eV, or −17 for Y 4d, Sn 5s, Sn 5p and C 2p. A shell may have gaps between its marks, so its centre is a mean and needn't be a level. Weight in a distant band can pull a mark far out, and the centre too.", "Densities of states are of both spins, and are converged to about 5%, except beside narrow peaks and in dips. Those at the Fermi level are averaged over about 0.1 eV, so beside a steep edge they take in its tail.", "The rest of the states lies in shells that aren't named, such as most elements' outer s, or in no orbital, as between the atoms. Most metals' empty p shells aren't projected on, so their neighbours' counts and shares take in part of that weight.", "The d shell of Y is wide enough to take in part of the neighbours' states, so its weight in the filled states and at the Fermi level can be too high.", "These states are calculated without spin–orbit coupling, which would split Sn 5p."], "structure": {"cell": {"a": 11.413, "b": 4.203, "c": 7.266, "beta": 126.53}, "sites": [["Y", "4i", 0.4523, 0, 0.7305], ["Ru", "4i", 0.1858, 0, 0.0756], ["Sn", "4i", 0.1607, 0, 0.6871], ["C", "2a", 0, 0, 0]], "relaxed_in": "r²SCAN", "starting_structure": "a calculated one from the Alexandria database"}, "values": {"filled_shells": {"Y 4d": {"electrons_per_atom": 2.0, "centre_eV": -2.51, "lower_mark_eV": null, "upper_mark_eV": -0.3}, "Ru 4d": {"electrons_per_atom": 7.3, "centre_eV": -2.75, "lower_mark_eV": -5.5, "upper_mark_eV": -0.9}, "Sn 5s": {"electrons_per_atom": 1.3, "centre_eV": -8.06, "lower_mark_eV": -9.2, "upper_mark_eV": -4.4}, "Sn 5p": {"electrons_per_atom": 2.9, "centre_eV": -2.98, "lower_mark_eV": -5.3, "upper_mark_eV": -1.0}, "C 2p": {"electrons_per_atom": 3.0, "centre_eV": -4.65, "lower_mark_eV": -5.3, "upper_mark_eV": -2.1}}, "states_at_the_fermi_level_per_eV_per_atom": 0.52, "mean_states_per_eV_per_atom_in_ranges_from_the_fermi_level": {"−1.5 to 0 eV": 0.6, "−0.3 to 0 eV": 0.55, "0 to 0.3 eV": 0.44, "0 to 1.5 eV": 0.46}, "shares_at_the_fermi_level_percent": {"Y 4d": 39, "Ru 4d": 36, "Sn 5p": 13, "C 2p": 4, "Sn 5s": 2, "the rest": 6}, "states_at_the_fermi_level_per_eV_per_atom_of_its_element": {"Y 4d": 0.71, "Ru 4d": 0.66, "Sn 5s": 0.029, "Sn 5p": 0.24, "C 2p": 0.15}}, "ground_state": {"method": "r²SCAN", "program": "our DFT code", "energy_above_hull_meV_per_atom": 0, "magnetic_order": "none"}, "notes_on_the_results": {"notes": ["Part of Y 4d lies far down, among the s bands, which pull its lower mark down to −7.4 eV, so that isn't given as a value.", "Within 1.5 eV of the Fermi level the density of states, per eV and atom and averaged over about 0.1 eV, is highest (0.94) at the lower end of that range. Within 1.5 eV of the Fermi level it is lowest (0.35) at +0.35 eV."]}, "run_times": {"this_property": ["Our DFT code, r²SCAN single point with density of states (7 atoms, 10×10×10 k-mesh, 18×18×18 k-mesh for the density of states): 63 s on 16 vCPUs (AMD EPYC)."]}}